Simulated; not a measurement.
{"formula": "C7H12O2", "space_group": "P2_1", "property": "a calculation that gave no result", "of": {"calculation": "a switching path"}, "method": {"name": "a switching path, for the crystal as relaxed in r²SCAN+rVV10", "program": "The DFT code for the ground state"}, "notes": ["The remaining notes are on the crystal's structure and ground state.", "In a crystal of molecules, the gap in r²SCAN+rVV10 was typically 35 to 45% narrower than by G₀W₀ in our tests."], "structure": {"cell": {"a": 6.585, "b": 7.347, "c": 7.479, "beta": 110.4}, "sites": [["C", "2a", 0.0175, 0, 0.0352], ["C", "2a", 0.0701, 0.4715, 0.3124], ["C", "2a", 0.0934, 0.1032, 0.6587], ["C", "2a", 0.246, 0.9414, 0.0684], ["C", "2a", 0.2856, 0.4807, 0.4743], ["C", "2a", 0.3279, 0.0673, 0.7832], ["C", "2a", 0.3744, 0.0808, 0.9969], ["H", "2a", 0.0077, 0.3322, 0.2942], ["H", "2a", 0.0443, 0.2417, 0.6799], ["H", "2a", 0.079, 0.0918, 0.5088], ["H", "2a", 0.2453, 0.8099, -0.0006], ["H", "2a", 0.2634, 0.4481, 0.6084], ["H", "2a", 0.3203, 0.9219, 0.2219], ["H", "2a", 0.3525, 0.6182, 0.4855], ["H", "2a", 0.3407, 0.2189, 0.035], ["H", "2a", 0.3732, 0.9304, 0.7518], ["H", "2a", 0.4014, 0.3859, 0.4508], ["H", "2a", 0.434, 0.1612, 0.7439], ["H", "2a", 0.4529, 0.556, 0.9281], ["O", "2a", 0.0469, 0.5378, 0.835], ["O", "2a", 0.1238, 0.5167, 0.1428]], "relaxed_in": "r²SCAN+rVV10", "starting_structure": "a measured one from the Crystallography Open Database"}, "ground_state": {"method": "r²SCAN+rVV10", "program": "dft", "energy_above_hull_meV_per_atom": 109, "magnetic_order": "none"}, "notes_on_the_results": {"notes": ["The polarisation would be the change from a reference, a non-polar structure halfway to the reversed crystal, and each near one that DFT was given couldn't be relaxed, or changed too far as it relaxed. The search went on to far references, which take a large shear, or a shift of over 1.2 Å for some atom or 0.56 Å as a root mean square, but any that DFT was given couldn't be relaxed, or changed too far as it relaxed. Of four far references that were found, DFT was given only the nearest two.", "The remaining notes are on the crystal's structure and ground state.", "Its volume ends 7% smaller than in the measured structure from which it began. The calculation leaves out thermal and zero-point expansion."]}, "run_times": {"this_calculation": ["r²SCAN+rVV10 relaxation, unconverged, 2 runs (42 atoms, 36 k-points): 71 s (30 steps) and 1.7 min (31 steps) on 16 vCPUs (Intel Xeon).", "r²SCAN+rVV10 relaxation, 9 runs (42 atoms): from 5 s (24 k-points, 2 steps) to 36 s (36 k-points, 30 steps) on 16 vCPUs, summing to 2.5 min.", "The learned potential PET-OMat, screening of polarisation-switching paths (42 atoms, 4 paths): 2.3 min on 4 vCPUs (Intel Xeon).", "Together these used 96 vCPU-minutes."]}}